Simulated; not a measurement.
{"formula": "CuAuSb4", "space_group": "P2_1/c", "property": "relaxed structure and formation energy", "method": {"name": "r²SCAN", "program": "dft", "known_error": "On compounds other than oxides and halides in our tests, it missed measured formation enthalpies by 0.06 eV per atom and volumes by 1.6% on average. Its competing phases and elements may have used any of our builds. Put on one zero, their energies agreed within 0.13 meV per atom in nine of ten, but about one magnetic run in fifty ended in another state."}, "notes": ["A learned potential took the relaxation's first steps, and DFT finished it. No distortion of lower symmetry was looked for, except any that an order of spins or orbitals brings, so the crystal may be unstable against one.", "The values with spin–orbit coupling rest on a further run, with no atom moved. All the others leave it out.", "The hull is built from a list of measured and predicted phases of these elements, in the same method. Most of those were relaxed by a learned potential and then loosely by DFT, which in a few left the potential's cell as it was.", "In our tests the cohesive energies of 22 transition metals missed by 0.4 eV per atom on average, and a compound carries its elements' errors in proportion.", "The states at the Fermi level are averaged over about 0.1 eV.", "A label such as Sb1 counts that element's sites, in the structure's order.", "The formation energy is relative to fcc Cu, fcc Au and rhombohedral Sb.", "Our list of phases has no other structure of this formula, so none was compared."], "values": {"formation_energy_eV_per_atom": 0.016, "energy_above_hull_meV_per_atom": 45, "cohesive_energy_eV_per_atom": 2.9, "band_gap_eV": 0.0, "states_at_fermi_level_per_eV_per_atom": 0.39, "unenhanced_sommerfeld_coefficient_mJ_per_K2_per_mol_of_atoms": 0.92, "density_g_per_cm3": 8.68, "volume_Å3_per_atom": 23.83, "magnetic_order": "none", "formation_energy_with_spin_orbit_eV_per_atom": 0.009, "band_gap_with_spin_orbit_eV": 0.0, "states_at_fermi_level_with_spin_orbit_per_eV_per_atom": 0.4, "dimensions_of_bonding": 3, "is_polar": false, "nearest_neighbours_Å": {"Cu–Sb": 2.65, "Au–Sb": 2.77}, "neighbours": {"Cu": "6 Sb (2 at 2.65, 2 at 2.68 and 2 at 2.69 Å) [octahedron, angles 84 to 96°]", "Au": "6 Sb (2 at 2.77, 2 at 2.78 and 2 at 2.81 Å) [octahedron, angles 84 to 96°]", "Sb1": "2 Cu at 2.68 and 2.69 Å, 1 Au at 2.81 Å and 1 Sb at 2.90 Å", "Sb2": "1 Cu at 2.65 Å, 2 Au at 2.77 and 2.78 Å and 1 Sb at 2.87 Å"}, "lowest_mixture_of_other_formulas": [{"formula": "AuSb2", "space_group": "Pa-3", "share_of_atoms": 0.5, "formation_energy_eV_per_atom": -0.059, "structure_is_from": "the Materials Project"}, {"formula": "Sb", "share_of_atoms": 0.333}, {"formula": "Cu", "share_of_atoms": 0.167}], "energy_above_that_mixture_meV_per_atom": 45}, "structure": {"cell": {"a": 6.598, "b": 6.581, "c": 6.584, "beta": 89.87}, "sites": [["Cu", "2a", 0, 0, 0], ["Au", "2d", 0.5, 0, 0.5], ["Sb", "4e", 0.1166, 0.132, 0.6312], ["Sb", "4e", 0.3636, 0.6194, 0.6207]], "relaxed_in": "r²SCAN", "before_relaxation": {"source": "a calculated one from the Alexandria database", "space_group": "P2_1/c", "cell": {"a": 6.647, "b": 6.639, "c": 6.621, "beta": 90}, "sites": [["Cu", "2a", 0, 0, 0], ["Au", "2d", 0.5, 0, 0.5], ["Sb", "4e", 0.118, 0.133, 0.6316], ["Sb", "4e", 0.3623, 0.6197, 0.6211]]}}, "notes_on_the_results": {"notes": ["No lower state came from starting with parallel spins."]}, "run_times": {"relaxation_and_ground_state": ["The learned potential PET-MAD, first guess at the structure, which DFT may not use (12 atoms): 10 s on 4 vCPUs (AMD EPYC).", "r²SCAN single point, 2 runs (12 atoms): 11 s (108 k-points, light settings) and 14 s (36 k-points, spin-polarised) on 4 vCPUs (AMD EPYC).", "r²SCAN single point, 3 runs (12 atoms): from 11 s to 12 s (both of those: 108 k-points, spin-polarised, light settings) on 16 vCPUs (AMD EPYC), summing to 35 s.", "r²SCAN relaxation, 2 runs (12 atoms): 15 s (128 k-points, 6 steps) and 33 s (320 k-points, 5 steps) on 16 vCPUs (AMD EPYC).", "r²SCAN single point with band energies (12 atoms, 150 k-points, bands at 236 k-points): 19 s on 16 vCPUs (AMD EPYC).", "r²SCAN single point with density of states (12 atoms, 90 k-points, 720-point k-mesh for the density of states): 13 s on 16 vCPUs (AMD EPYC).", "r²SCAN+SOC single point with density of states (12 atoms, 90 k-points, 720-point k-mesh for the density of states): 87 s on 16 vCPUs (AMD EPYC).", "Together these used 56 vCPU-minutes."]}}